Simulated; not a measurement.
{"formula": "Nb5PdAu4", "space_group": "P4/mmm", "property": "orbital make-up of the electronic states", "method": {"name": "r²SCAN, with Löwdin's projections of the states", "program": "our DFT code", "known_error": "In our tests on 61 crystals, our DFT code and VASP agreed within 0.05 eV on a centre and 1 point on a share nine times in ten, but another choice of orbitals often changes a share by 10 to 60% of itself, and typically moves a centre by 0.1 eV, or by 0.3 for an early metal's d and 0.7 for a metal's p."}, "notes": ["Our DFT code projects the states on free atoms' orbitals, made orthogonal by Löwdin's method, and our own script averages over energy, so counts and shares are approximate.", "A shell's centre is the mean energy of the middle 80% of its filled states, over all its element's atoms, and its marks are the means around their 10% and 90% points. Its count includes its share of the bonds, so a formally empty shell has one too.", "Energies are from the Fermi level, and states are counted down to −12 eV, or −17 for Nb 4d. A shell may have gaps between its marks, so its centre is a mean and needn't be a level. Weight in a distant band can pull a mark far out, and the centre too.", "Densities of states are of both spins, and are converged to about 5%, except beside narrow peaks and in dips. Those at the Fermi level are averaged over about 0.1 eV, so beside a steep edge they take in its tail.", "The rest of the states lies in shells that aren't named, such as most elements' outer s, or in no orbital, as between the atoms. Most metals' empty p shells aren't projected on, so their neighbours' counts and shares take in part of that weight.", "These states are calculated without spin–orbit coupling, which would split Au 5d."], "structure": {"cell": {"a": 2.854, "c": 20.997}, "sites": [["Nb", "1a", 0, 0, 0], ["Nb", "2g", 0, 0, 0.2019], ["Nb", "2g", 0, 0, 0.4042], ["Pd", "1d", 0.5, 0.5, 0.5], ["Au", "2h", 0.5, 0.5, 0.101], ["Au", "2h", 0.5, 0.5, 0.3027]], "relaxed_in": "r²SCAN", "starting_structure": "a calculated one from the Alexandria database"}, "values": {"filled_shells": {"Nb 4d": {"electrons_per_atom": 4.3, "centre_eV": -2.24, "lower_mark_eV": -6.0, "upper_mark_eV": -0.4}, "Pd 4d": {"electrons_per_atom": 9.1, "centre_eV": -3.75, "lower_mark_eV": -5.0, "upper_mark_eV": -1.9}, "Au 5d": {"electrons_per_atom": 9.5, "centre_eV": -5.44, "lower_mark_eV": -6.8, "upper_mark_eV": -3.4}}, "states_at_the_fermi_level_per_eV_per_atom": 0.73, "mean_states_per_eV_per_atom_in_ranges_from_the_fermi_level": {"−1.5 to 0 eV": 0.81, "−0.3 to 0 eV": 0.68, "0 to 0.3 eV": 0.82, "0 to 1.5 eV": 0.66}, "shares_at_the_fermi_level_percent": {"Nb 4d": 71, "Au 5d": 10, "Pd 4d": 4, "the rest": 15}, "states_at_the_fermi_level_per_eV_per_atom_of_its_element": {"Nb 4d": 1.04, "Pd 4d": 0.28, "Au 5d": 0.17}}, "ground_state": {"method": "r²SCAN", "program": "our DFT code", "energy_above_hull_meV_per_atom": 68, "magnetic_order": "none"}, "notes_on_the_results": {"notes": ["Within 1.5 eV of the Fermi level the density of states, per eV and atom and averaged over about 0.1 eV, is highest (1.00) at +0.50 eV. Within 1.5 eV of the Fermi level it is lowest (0.30) at +1.35 eV."]}, "run_times": {"this_property": ["Our DFT code, r²SCAN single point with density of states (10 atoms, 432 k-points, 2,116-point k-mesh for the density of states): 39 s on 16 vCPUs (Intel Xeon)."]}}